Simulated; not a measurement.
{"formula": "Cs4N2Br3", "space_group": "C2/c", "property": "magnetic ground state among collinear orders", "method": {"name": "r²SCAN+rVV10", "program": "dft", "known_error": "On insulators without a U in our tests, it told rightly whether a magnet has a net moment or is an antiferromagnet in 124 of 135, missed measured ordered moments by 0.4 μB on average, and gave an order to 9 of 22 that really have none. Its competing phases and elements may have used any of our builds. Put on one zero, their energies agreed within 0.13 meV per atom in nine of ten, but about one magnetic run in fifty ended in another state."}, "notes": ["The moments are spins alone, and a site's is that within a sphere whose radius is about 0.4 of its atom's shortest bond."], "caution": "Some of these results are doubtful; see the notes after them.", "structure": {"cell": {"a": 16.993, "b": 9.186, "c": 9.488, "beta": 98.9}, "sites": [["Cs", "8f", 0.0472, 0.2201, 0.0249], ["Cs", "8f", 0.2169, 0.4599, 0.3154], ["N", "8f", 0.229, 0.2704, 0.039], ["Br", "4e", 0, 0.5179, 0.25], ["Br", "8f", 0.1341, 0.1006, 0.3804]], "relaxed_in": "r²SCAN+rVV10", "starting_structure": "a calculated one from the Alexandria database"}, "values": {"magnetic_order": "ferromagnetic", "kind_of_order_is_decided_in_this_method": false, "net_moment_μB_per_formula_unit": 1.0, "magnetisation_T": 0.032, "site_moments_μB": {"N": 0.14}, "list_of_orders": [{"order": "parallel spins", "energy_meV_per_magnetic_atom": 0}, {"order": "no moments", "energy_meV_per_magnetic_atom": 165}]}, "ground_state": {"method": "r²SCAN+rVV10", "program": "dft", "energy_above_hull_meV_per_atom": 70}, "notes_on_the_results": {"notes": ["By their coarse meshes of k-points, the list's energies can be several meV off.", "The magnetic order is undecided, since a rougher run with opposed spins, which are slight within the atomic spheres, ended near or below parallel spins and wasn't followed up. The values are for the lowest of the other states.", "No state is clearly lower than this one, of those found from five collinear starts. The list's distances and energies, per N, are from rougher runs with fewer k-points, on the structure relaxed from parallel spins. With the two compared states relaxed and with the full k-points, the best other state lies 161 meV per N higher. Most of the moment lies outside the spheres of the atoms that count as magnetic, so these energies aren't couplings between those atoms' spins. In the list, the state at +165 is a metal. One rougher run, whose opposed spins are slight within the atomic spheres, ended 0.1 meV per N below parallel spins, and isn't counted among the other states. So parallel spins may lead by less or not at all.", "Where a spin is spread over several atoms, as here, the gap in r²SCAN+rVV10 was typically about half of HSE06's in our tests."]}}